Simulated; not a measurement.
{"molecule": "AlO2", "what": "The cross section and rate for the ionisation of aluminium dioxide by electrons, with its polarisability, in the gas", "formula": "AlO2", "about": "Each species is calculated as one molecule in vacuum, in its lowest form found. Molecules are chosen to fill series, and some have never been made.", "series": ["The ions of MO2, in the gas"], "method": {"structure": "The lowest form found of the neutral, a doublet, from starts that the learned potential OrbMol-v2 proposed. It was relaxed in ωB97X-D3(BJ), in PySCF.", "cross_section": "The binary-encounter-Bethe (BEB) model of Kim and Rudd (Phys. Rev. A 50, 3954), a formula with no fitted constant, on the binding and kinetic energies of Hartree–Fock orbitals from PySCF 2.15.1. Those are in def2-TZVP. The level with the largest share (88%) of the orbital that ωB97X-D3(BJ)'s ion lacks is moved to ωB97M-V's vertical ionisation energy, as is any that lies above that, and the others keep Hartree–Fock's energies, which are often too deep. The rates depend strongly on those levels, so they're rougher than the peak. It's the total over all the ions that a collision gives, but leaves out excitation followed by autoionisation. Orbitals of like energies are listed together. Atoms beyond Ne have that basis uncontracted, and SBKJC core potentials, after Huo and Kim (Chem. Phys. Lett. 319, 576). Ionisation from those cores is left out.", "on_G₀W₀'s_levels": "The same sum, on ωB97X-D3(BJ)'s orbitals in that basis, with their binding energies from PySCF's G₀W₀ (density-fitted, by analytic continuation), and with no level moved. Each estimates a band of the photoelectron spectrum, without spin–orbit coupling, though beyond about 20 eV a real band often breaks up into satellites. Levels that DFT puts deeper than 40 eV only keep DFT's energies, and are marked so. A level's make-up is Löwdin's, in the free atoms' orbitals. Each spin has levels of its own, which only roughly stand for the ion's multiplets.", "dipole_and_polarisability": "ωB97M-V without its VV10 term, in PySCF, with all electrons in x2c-TZVPPall and diffuse functions. The polarisability is the electronic part alone, from the dipole in small static fields."}, "checks_against_measurements": ["On 13 measured peak cross sections of main-group molecules (etchants, CO2 and halides of Si, Ga, Ge and Sn), BEB on Hartree–Fock's levels is off by a mean of 1.54 Å² (20.6%), and it misses the limits that were set beforehand (20% in values, 50% in their differences, and 85% of those with the right sign). Its mean signed error is -9.8%, and its largest is 3.71 Å². Its differences between related molecules are 38% off, and 10 of the 11 that are clearly not zero have the right sign. On those 13, BEB on G₀W₀'s levels is off by 22.7%, and misses the limits too. On 7 more (alcohols, oxides of nitrogen and C2H2), which are too few to judge, the two are off by 12.5% and 20.6%, or 16.1% and 19.5% with a rough value for SiMe4.", "The rates, and the cross sections away from the peak, aren't checked.", "On 240 measured photoelectron bands up to 20 eV, of 50 small closed-shell molecules with no metal (matched in order), G₀W₀ is off by a mean of 0.24 eV (1.6%) and at most 1.0 eV, which passes the limit of 3% that was set beforehand. On 58 measured first bands of closed shells, many with heavy atoms, G₀W₀ is off by a mean of 0.15 eV (1.3%) and at most 0.5 eV, which passes the limit of 3% that was set beforehand. Radicals' aren't checked.", "On 16 measured polarisabilities (of hydrides, halides, three metallocenes and OsO4), ωB97M-V is off by a mean of 0.31 Å³ (3.6%), which passes the limit of 6% that was set beforehand, as do its trends. It had no case like this one, so this counts as unchecked."], "vertical_ionisation_energy_eV": {"ωB97M-V": 10.32, "PBE0-D3(BJ)": 10.33, "r²SCAN-D4": 10.57, "B2GP-PLYP-D3(BJ)": 10.48, "CCSD(T)": 10.51}, "Hartree–Fock_orbitals_[binding_eV,kinetic_eV,electrons]": [[11.2, 49.5, 1], [11.4, 51.0, 3, "moved to the ionisation energy"], [12.7, 54.7, 2], [15.1, 56.9, 1], [16.5, 57.9, 2], [17.8, 58.1, 1], [19.0, 64.5, 1], [31.9, 75.0, 2], [33.5, 74.9, 1], [37.9, 80.3, 1], [559.7, 794.7, 4]], "BEB_cross_section_Å²": {"12 eV": 0.26, "15 eV": 0.908, "20 eV": 2.07, "30 eV": 3.76, "50 eV": 5.25, "70 eV": 5.68, "100 eV": 5.66, "200 eV": 4.69, "500 eV": 2.86, "1000 eV": 1.76}, "its_peak": {"eV": 82, "Å²": 5.73}, "BEB_rate_coefficient_for_Maxwellian_electrons_m³_per_s": {"kT = 2 eV": {"value": 1.4e-16, "with_the_methods'_highest_and_lowest_ionisation_energies": [1.3e-16, 1.4e-16]}, "kT = 3 eV": {"value": 1.2e-15, "with_the_methods'_highest_and_lowest_ionisation_energies": [1.1e-15, 1.2e-15]}, "kT = 5 eV": {"value": 7.5e-15, "with_the_methods'_highest_and_lowest_ionisation_energies": [7.2e-15, 7.5e-15]}, "kT = 10 eV": {"value": 3.9e-14, "with_the_methods'_highest_and_lowest_ionisation_energies": [3.7e-14, 3.9e-14]}}, "on_G₀W₀'s_levels": {"G₀W₀_levels_[binding_eV,kinetic_eV,electrons,make-up]": [[10.4, 50.8, 2, "85% O 2p"], [10.6, 52.7, 2, "88% O 2p"], [11.7, 56.9, 2, "86% O 2p"], [13.7, 57.3, 1, "92% O 2p"], [14.6, 60.2, 1, "94% O 2p"], [15.2, 55.4, 1, "84% O 2p"], [16.0, 57.9, 1, "87% O 2p"], [16.2, 63.9, 1, "96% O 2p"], [26.8, 76.3, 2, "82% O 2s"], [29.9, 76.8, 1, "85% O 2s"], [32.0, 80.3, 1, "87% O 2s"], [523.4, 793.9, 4, "100% O 1s", "DFT's"]], "BEB_cross_section_Å²": {"12 eV": 0.276, "15 eV": 1.03, "20 eV": 2.39, "30 eV": 4.21, "50 eV": 5.82, "70 eV": 6.25, "100 eV": 6.21, "200 eV": 5.12, "500 eV": 3.1, "1000 eV": 1.9}, "its_peak": {"eV": 80, "Å²": 6.29}, "BEB_rate_coefficient_for_Maxwellian_electrons_m³_per_s": {"kT = 2 eV": 1.6e-16, "kT = 3 eV": 1.3e-15, "kT = 5 eV": 8.5e-15, "kT = 10 eV": 4.3e-14}, "agreement": "Its first level, at 10.36 eV, is within 1% of ωB97M-V's vertical ionisation energy. Its peak is 10% above that on Hartree–Fock's levels, and its rate at kT = 3 eV is 13% above theirs."}, "in_ωB97M-V": {"dipole_moment_D": 3.38, "mean_polarisability_Å³": 5.45}, "atoms_in_ωB97X-D3(BJ)_Å": "Al 0.000 0.000 0.000; O -1.311 0.423 0.801; O 1.424 -0.460 -0.870", "run_times": ["ωB97X-D3(BJ) relaxations of a neutral species, with its vibrations, and its single points in four functionals and with spin–orbit coupling, and its ions at that structure, its Hartree–Fock orbitals and its dipole in small fields, in PySCF (3 atoms): 112 s on 4 vCPUs (AMD EPYC).", "ωB97X-D3(BJ) single points of a neutral and its cation, with the neutral's Hartree–Fock orbitals and G0W0 levels, in PySCF (3 atoms): 42 s on 4 vCPUs (Intel Xeon)."]}